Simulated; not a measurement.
{"fragment": "SiH3Cl", "formula": "SiH3Cl", "covered_by": "Cl*, 14 in the cell, or 8.8 a nm²", "face": "MnP-type RhSi(011)", "about": "Part of a network of reactions for the thermal atomic layer deposition of RhSi on itself. The slab was cut from the crystal at rev-vdW-DF2's lattice (a = 5.570, b = 3.107, c = 6.393 Å), and is 7.0 Å thick, with its lowest 50% of atoms held and Si outermost. In rev-vdW-DF2 it had the lowest surface energy of 38 endings of 9 low-index faces that aren't polar, each in its smallest cell, at chemical potentials midway between those of the film's equilibria with its two neighbouring solids. In rev-vdW-DF2's tests of this slab with Cl, CO and an adatom, a finer k-mesh than the energies' moved an energy of adsorption by up to 0.02 eV (1.2%), and more held layers by 0.05 eV (3.8%), where the percentages are of those energies' mean size. The film is taken to be this form of the crystal, though it may grow in another, or be amorphous.", "method": "Plane-wave PAW DFT in our DFT code. rev-vdW-DF2 made the structures and vibrations, from starts that learned potentials proposed, and r²SCAN+rVV10, optB88-vdW and RPBE are single points on those structures. optB88-vdW is close kin to rev-vdW-DF2, so their agreement shows little. RPBE has no dispersion, so it binds large fragments too weakly, to the slab and to each other. A star marks what is adsorbed. Energies are electronic, with no zero-point energy unless they say so. PET-MAD ran with D3 dispersion. The slab is Rh48Si48, with its lowest 48 atoms held, in a cell of 1.58 nm² by 27.5 Å, with a dipole correction. Its k-mesh is 2×2 shifted for structures and 2×2 shifted for energies, which are extrapolated from a Gaussian smearing of 0.2 eV. Each energy had a search for lower electronic states. rev-vdW-DF2's also tested for a magnet, and the other methods have spin only where it found one. In a bond or a structure the slab's atoms are marked (s) and the layer's (l), and z is from the slab's highest atom under the layer alone. Atoms count as bonded within 1.22 times the sum of their covalent radii plus 0.1 Å, and hollows of different stacking aren't told apart. Wavenumbers are with the slab held still, so by the reduced mass the stretch of a bond to one of its atoms is too low, by up to about half where that atom is much the lighter. The layer is held still too, so the stretch of a heavy atom's bond to one of its light atoms can be several times too low. The layer's copies are spectators, and whatever the equation names is added to them. Every structure has that same count, which stay whole on the slab but are arranged anew, and its energy is taken against the layer alone, as its own search arranged it, which needn't be the lowest way. What is added can squeeze the spectators into the rest of a small cell, which can cost more than on a wide face at this coverage. Only a metal atom that is added, bare or in a complex, may bond to spectators, and not if one of its ligands is their like. Any other bond to one counts as another species, and so as another step. Whether such a layer would form, or last at a process's temperature, isn't tested here.", "the_layer_alone_in_rev-vdW-DF2": {"copies_by_their_bonds": {"Cl to 1 Si": 8, "Cl to 2 Rh": 6}}, "known_errors": ["Against 9 binding energies of H, O and small molecules on Ru, Rh and Ir, derived from measurements, the mean absolute error was 0.33 eV (29% of the mean size) in rev-vdW-DF2, 0.49 (43%) in r²SCAN+rVV10, 0.33 (29%) in optB88-vdW and 0.29 (25%) in RPBE. In rev-vdW-DF2, all of them were too strong. RPBE's error is mostly that of NH₃ and two alkanes, which it binds too weakly or not at all. In rev-vdW-DF2, 7 differences between them of over 0.2 eV (0.61 on average) were 25% off, and 100% had the right sign. So rev-vdW-DF2 missed our pass mark (0.2 eV and 25%, with differences under 50% off and 85% right in sign). Trends between faces are barely tested. No measured case had a halogen, a precursor or a large ligand, or was on Mo or a compound.", "That check is of clean faces. Among spectators only two values were checked, water's binding among O on Ru and CO's barrier to burning among O on Rh (with 0.44 of a layer, against the measured 0.5), and the mean absolute error was 0.18 eV (20% of the mean size) in rev-vdW-DF2, 0.33 (37%) in r²SCAN+rVV10, 0.18 (21%) in optB88-vdW and 0.27 (30%) in RPBE. These are too few for a pass.", "A lower arrangement may exist. A fragment that is no step's reactant has seldom had such a start.", "Of 161 random states and tops on covered faces, a search twice as long from another seed found one lower by over 0.1 eV for 29 (18%), by 1.12 eV at most, and only a higher one for 25. It found one for 1 of the 2 that had none.", "In 14 random cases with no spin in the narrower cells, VASP's r²SCAN+rVV10 gave the saddles' heights over their two ends within 0.008 eV of this program's on average (1.0% of their mean size), and 0.04 eV at worst."], "search": "The learned potential PET-MAD relaxed 56 starts, and then 32 changes to the lowest. The starts brought the free molecule down onto the layer or into a hole in it, or took its poses from the clean face, so a lower form may lie behind a barrier. One more had DFT's state on the clean face, held while the spectators settled. Some were set aside, as it bonded to a spectator (1 start). Another learned potential relaxed the lowest again. DFT relaxed 6 of the proposed structures.", "reaction": "SiH3Cl(g) → SiH3Cl*", "its_energy_eV": {"covered": {"rev-vdW-DF2": -0.27, "r²SCAN+rVV10": -0.31, "optB88-vdW": -0.37, "RPBE": 0.26, "range": "0.63 eV, 208% of their mean size (0.10 eV without RPBE)", "signs": "differ, but only by RPBE's"}, "clean": {"rev-vdW-DF2": -0.61, "r²SCAN+rVV10": -0.69, "optB88-vdW": -0.55, "RPBE": 0.08}}, "rise_from_the_clean_face_eV": {"rev-vdW-DF2": 0.34, "r²SCAN+rVV10": 0.39, "optB88-vdW": 0.18, "RPBE": 0.18, "range": "0.21 eV, 77% of their mean size (0.21 eV without RPBE)", "signs": "agree"}, "in_rev-vdW-DF2": {"bonded": "it lies clear of the slab", "bonded_on_the_clean_face": "Si to 1 Rh; H to 1 Rh", "bonds_to_the_slab_Å": "none, and the nearest contact is 3.73 Å", "own_bonds_Å": {"Si1–H2": 1.49, "Si1–H3": 1.49, "Si1–H4": 1.49, "Si1–Cl5": 2.08}, "bader_charge_e": 0.0, "bader_charges_e": {"Si1": 2.69, "H2": -0.65, "H3": -0.64, "H4": -0.64, "Cl5": -0.75}, "work_function_eV": {"the_layer_alone": 6.07, "with_it": 6.25}, "wavenumbers_cm-1": "25 41 48 72 115 148 512 658 683 901 909 918 2177 2192 2194", "to_the_nearest_spectators_Å": ["Si1–Cl(l) 3.32", "Cl5–Cl(l) 3.61", "Si1–Cl(l) 3.71"], "structure_Å": "Si1 0.00 0.00 3.93; H2 -0.14 -0.49 2.53; H3 0.86 1.21 3.98; H4 -1.33 0.25 4.53; Cl5 0.92 -1.49 5.04; Cl(l) -1.59 2.22 2.05; Cl(l) 0.53 -3.33 1.97; Cl(l) 3.11 -0.83 2.06"}, "notes": ["SiH3Cl* is bound differently on the clean face (Si to 1 Rh; H to 1 Rh), so the two faces' values are of unlike states."], "doubts": ["Some of these results are doubtful; see the notes after them."], "notes_on_the_results": {"doubts": ["In rev-vdW-DF2 3 of 5 starts of SiH3Cl* on the clean face didn't stay as they were. The lowest of those became SiH2* + Cl* + H*, 1.19 eV below the given state, which may be short-lived."]}, "run_times": ["a search for a fragment's layers with the learned potential PET-MAD (116 atoms): 2,883 s on 16 vCPUs (AMD EPYC).", "anneals by molecular dynamics, and relaxations with a learned potential, and not DFT (110 atoms): 41 s on one shared H100.", "relaxations with a learned potential, and not DFT, 2 runs (110 to 115 atoms): 1 to 2 s each on one shared H100.", "rev-vdW-DF2 relaxation of a slab in our DFT code, 10 runs (110 to 115 atoms): 100 to 822 s each on 16 vCPUs (AMD EPYC, Intel Xeon).", "rev-vdW-DF2 single point on a slab in our DFT code, with a search for lower electronic states, 4 runs (110 to 115 atoms): 65 to 501 s each on 16 vCPUs (AMD EPYC, Intel Xeon).", "a search for a fragment's poses with the learned potential PET-MAD (101 atoms): 338 s on 16 vCPUs (AMD EPYC).", "a search for a fragment's poses among spectators with the learned potential PET-MAD (115 atoms): 386 s on 16 vCPUs (AMD EPYC).", "a search for spectators' places around a held fragment with the learned potential PET-MAD (115 atoms): 294 s on 16 vCPUs (Intel Xeon).", "r²SCAN+rVV10 single point on a slab in our DFT code, with a search for lower electronic states, 2 runs (110 to 115 atoms): 217 to 309 s each on 16 vCPUs (Intel Xeon).", "optB88-vdW single point on a slab in our DFT code, with a search for lower electronic states, 2 runs (110 to 115 atoms): 49 to 89 s each on 16 vCPUs (Intel Xeon).", "RPBE single point on a slab in our DFT code, with a search for lower electronic states, 2 runs (110 to 115 atoms): 29 to 97 s each on 16 vCPUs (AMD EPYC, Intel Xeon).", "rev-vdW-DF2 force constants of an adsorbate by finite differences in our DFT code (115 atoms): 1,310 s on 16 vCPUs (Intel Xeon)."]}